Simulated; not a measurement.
{"formula": "K2Li(NH2)3", "space_group": "P4_2/m", "property": "dielectric response", "method": {"name": "r²SCAN perturbation theory, at 0 K", "program": "dft"}, "notes": ["Harmonic stretches of bonds to H lie several per cent above the real ones.", "Any group that turns in the real crystal, and would add to the static permittivity, is held here in one orientation.", "The indices and the reflectance, at normal incidence, hold well below the gap and above the vibrations, and the polarisability is by Clausius and Mossotti's relation. A single permittivity is a mean over directions, and the single index and the reflectance follow from the mean electronic permittivity. The principal indices are listed lowest first, and the birefringence is their spread.", "Tensors have x along a and y in the plane of a and b, and a Born tensor is that of the atom at its site's listed position, with a row for each direction of the field. An element's sites are numbered in the structure's order.", "The listed frequencies are harmonic, at Γ and transverse, with each degenerate set given once. Stability away from Γ wasn't calculated.", "The remaining notes are on the crystal's structure and ground state.", "The gap in r²SCAN is typically 20 to 30% too narrow, by our tests."], "values": {"static_permittivity": 10.9, "electronic_permittivity": 2.53, "ionic_permittivity": 8.33, "refractive_index": 1.59, "principal_refractive_indices": [1.575, 1.6, 1.6], "birefringence": 0.026, "reflectance_below_the_gap": 0.052, "electronic_polarisability_Å3_per_formula_unit": 11.0, "static_permittivity_tensor": [[10.9, 0, 0], [0, 10.9, 0], [0, 0, 10.8]], "electronic_permittivity_tensor": [[2.56, 0, 0], [0, 2.56, 0], [0, 0, 2.48]], "born_charges_e": [{"site": "K1", "mean": 1.02, "tensor": [[1.07, 0.06, 0], [0.07, 1.06, 0], [0, 0, 0.93]]}, {"site": "K2", "mean": 1.07, "tensor": [[1.03, -0.04, 0], [0.04, 1.03, 0], [0, 0, 1.13]]}, {"site": "K3", "mean": 1.1, "tensor": [[1.18, -0.08, 0], [-0.09, 1.05, 0], [0, 0, 1.06]]}, {"site": "Li", "mean": 0.94, "tensor": [[0.88, 0.04, 0], [0.02, 0.97, 0], [0, 0, 0.99]]}, {"site": "N1", "mean": -1.19, "tensor": [[-1.57, 0.19, 0], [0.2, -1.03, 0], [0, 0, -0.97]]}, {"site": "N2", "mean": -1.15, "tensor": [[-0.98, 0.01, 0.04], [0, -1.21, -0.28], [0.04, -0.31, -1.26]]}, {"site": "H1", "mean": 0.07, "tensor": [[-0.2, -0.13, 0.06], [-0.13, 0.2, 0.1], [0.07, 0.09, 0.21]]}, {"site": "H2", "mean": 0.05, "tensor": [[0.12, 0.12, -0.13], [0.13, 0, 0.26], [-0.14, 0.27, 0.02]]}, {"site": "H3", "mean": 0.09, "tensor": [[-0.01, 0.09, -0.2], [0.08, 0.29, 0.02], [-0.21, 0.08, -0.02]]}], "infrared_active_frequencies_cm-1": [59, 71, 91, 103, 104, 131, 133, 145, 155, 174, 175, 209, 233, 241, 259, 277, 295, 323, 353, 376, 409, 443, 501, 505, 510, 581, 588, 1547, 1562, 1565, 3370, 3371, 3381, 3451, 3451, 3456], "permittivity_that_each_adds": [0.47, 0.87, 1.67, 0.06, 0.12, 0.74, 0.61, 1.56, 0.19, 0.16, 0.23, 0.36, 0.22, 0.01, 0.08, 0.04, 0.26, 0.06, 0.12, 0.03, 0.3, 0.07, 0.02, 0.0, 0.0, 0.03, 0.04, 0.0, 0.0, 0.0, 0.0, 0.0, 0.0, 0.0, 0.0, 0.0], "other_optical_frequencies_cm-1": [68, 78, 86, 91, 98, 117, 119, 124, 125, 138, 141, 153, 165, 170, 174, 189, 192, 199, 200, 218, 233, 247, 256, 257, 270, 272, 282, 292, 312, 323, 330, 346, 353, 365, 403, 413, 417, 431, 439, 441, 445, 457, 487, 492, 529, 543, 573, 598, 602, 607, 1533, 1540, 1541, 1559, 1569, 1582, 3370, 3372, 3373, 3373, 3381, 3381, 3451, 3453, 3454, 3455, 3455, 3456], "highest_polar_longitudinal_frequency_cm-1": 3456}, "structure": {"cell": {"a": 6.843, "c": 11.667}, "sites": [["K", "2a", 0, 0, 0], ["K", "2f", 0.5, 0.5, 0.25], ["K", "4i", 0, 0.5, 0.1531], ["Li", "4j", 0.3613, 0.3503, 0], ["N", "4j", 0.2979, 0.6457, 0], ["N", "8k", 0.1968, 0.7157, 0.3511], ["H", "8k", 0.0648, 0.6563, 0.3731], ["H", "8k", 0.1585, 0.8181, 0.2913], ["H", "8k", 0.2635, 0.3231, 0.4319]], "relaxed_in": "r²SCAN", "starting_structure": "a measured one from the Crystallography Open Database"}, "ground_state": {"method": "r²SCAN", "program": "dft", "energy_above_hull_meV_per_atom": 2, "magnetic_order": "none"}, "notes_on_the_results": {"notes": ["Of the 8.33 that the ions add to the mean permittivity, 1.67 comes from the vibration at 91 cm⁻¹ (kinetic energy 51% K and 42% N), 1.56 from that at 145 cm⁻¹ (61% K and 35% N) and 0.87 from that at 71 cm⁻¹ (71% K and 24% N). The lowest vibration that adds 0.1 or more is at 59 cm⁻¹ (79% K and 13% N), and adds 0.47. The polar vibrations' mean frequency, weighted by what each adds and taken over inverse squares, is 108 cm⁻¹.", "The lowest optical vibration's kinetic energy is 79% K and 13% N, and the highest one's 92% H.", "The structure's symmetry forbids piezoelectricity."], "on_the_method": {"known_error": "In our tests against measurements, in r²SCAN, electronic permittivities of main-group and closed-shell compounds were typically 4% too high (65 crystals), and static ones under 20 were 4% off (85, mostly measured at room temperature), but no tested crystal was molecular or hydrogen-bonded."}}, "run_times": {"this_property": ["r²SCAN DFPT Γ-point phonons, permittivity and Born charges with their ground state (48 atoms, 36 k-points, further k-points of its own for the field's response): 1.7 min on 16 vCPUs (AMD EPYC)."]}}